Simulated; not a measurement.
{"formula": "YAgW2O8", "space_group": "C2/m", "property": "orbital make-up of the electronic states", "method": {"name": "r²SCAN, with Löwdin's projections of the states", "program": "our DFT code", "known_error": "In our tests on 61 crystals, our DFT code and VASP agreed within 0.05 eV on a centre and 1 point on a share nine times in ten, but another choice of orbitals often changes a share by 10 to 60% of itself, and typically moves a centre by 0.1 eV, or by 0.3 for an early metal's d and 0.7 for a metal's p."}, "notes": ["Our DFT code projects the states on free atoms' orbitals, made orthogonal by Löwdin's method, and our own script averages over energy, so counts and shares are approximate.", "A shell's centre is the mean energy of the middle 80% of its filled states, over all its element's atoms, and its marks are the means around their 10% and 90% points. Its count includes its share of the bonds, so a formally empty shell has one too.", "What a shell has below the lowest energy that is counted, as in the 2s bands of N, O and F, is left out, so its count can be short.", "Energies are from the valence-band top, and states are counted down to −12 eV. A shell may have gaps between its marks, so its centre is a mean and needn't be a level. Weight in a distant band can pull a mark far out, and the centre too.", "The shares of the highest filled and the lowest empty state are means over any states that are degenerate with them. Those within 0.3 eV can differ, since a flatter band nearby can outweigh that state.", "The rest of the states lies in shells that aren't named, such as most elements' outer s, or in no orbital, as between the atoms. Most metals' empty p shells aren't projected on, so their neighbours' counts and shares take in part of that weight.", "The d shell of Y is wide enough to take in part of the neighbours' states, so its weight in the filled states can be too high.", "These states are calculated without spin–orbit coupling, which would split W 5d.", "The remaining notes are on the crystal's structure and ground state.", "r²SCAN puts Cu's and Ag's filled d levels too high, so such a compound's gap is typically 0.8 to 1.5 eV too narrow, and can close."], "caution": "The crystal's structure or ground state is in some doubt; see the notes after the results.", "structure": {"cell": {"a": 9.884, "b": 10.733, "c": 7.217, "beta": 127.24}, "sites": [["Ag", "4i", 0.1841, 0, 0.5166], ["Y", "4g", 0, 0.1941, 0], ["W", "4h", 0, 0.3334, 0.5], ["W", "4i", 0.2933, 0, 0.0301], ["O", "4i", 0.0596, 0, 0.8672], ["O", "4i", 0.4782, 0, 0.662], ["O", "8j", 0.0485, 0.2337, 0.3524], ["O", "8j", 0.1713, 0.3705, 0.0891], ["O", "8j", 0.2254, 0.3754, 0.7538]], "relaxed_in": "r²SCAN", "starting_structure": "a calculated one from the Materials Cloud three-dimensional crystals database, as copied in the data set Massive Atomic Diversity"}, "values": {"filled_shells": {"Ag 4d": {"electrons_per_atom": 9.9, "centre_eV": -1.1, "lower_mark_eV": -2.7, "upper_mark_eV": -0.3}, "Y 4d": {"electrons_per_atom": 1.1, "centre_eV": -3.71, "lower_mark_eV": -5.6, "upper_mark_eV": -1.5}, "W 5d": {"electrons_per_atom": 3.1, "centre_eV": -4.63, "lower_mark_eV": -5.9, "upper_mark_eV": -2.6}, "O 2p": {"electrons_per_atom": 4.8, "centre_eV": -2.94, "lower_mark_eV": -5.4, "upper_mark_eV": -1.0}}, "shares_within_0.3_eV_of_the_valence_band_top_percent": {"Ag 4d": 55, "O 2p": 40, "W 5d": 2, "the rest": 3}, "shares_within_0.3_eV_of_the_conduction_band_bottom_percent": {"W 5d": 56, "O 2p": 23, "Y 4d": 6, "the rest": 14}, "shares_of_the_highest_filled_state_percent": {"Ag 4d": 49, "O 2p": 47, "the rest": 3}, "shares_of_the_lowest_empty_state_percent": {"W 5d": 46, "O 2p": 11, "Y 4d": 5, "Ag 4d": 1, "the rest": 38}}, "ground_state": {"method": "r²SCAN", "program": "our DFT code", "energy_above_hull_meV_per_atom": 0, "magnetic_order": "none"}, "notes_on_the_results": {"notes": ["The remaining notes are on the crystal's structure and ground state.", "Learned potentials relaxed some other structures of this formula and put them higher, and DFT didn't calculate them, so one may still be lower."]}, "run_times": {"this_property": ["Our DFT code, r²SCAN single point with density of states (24 atoms, 80 k-points, 810-point k-mesh for the density of states): 30 s on 16 vCPUs (AMD EPYC)."]}}